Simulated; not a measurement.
{"formula": "Bi3GaO6", "space_group": "P2_1/c", "property": "spin–orbit splittings at the band edges", "method": {"name": "r²SCAN with spin–orbit coupling", "program": "dft", "known_error": "In our tests on 11 semiconductors with no atom heavier than tellurium, r²SCAN's split-off energies were typically 5% under the measured ones (in Carrier and Wei, arXiv:cond-mat/0403409), while its gaps are usually too narrow, and its spin splittings have had only one test against measurement (Sakano et al., arXiv:1205.3005)."}, "notes": ["The bands, and so the gap, were made self-consistent with spin–orbit coupling, with no atom moved.", "The crystal has an inversion, which with time reversal keeps every level twofold, so no band's spins are split.", "Coordinates of k are in the reciprocal axes of the conventional cell.", "The remaining notes are on the crystal's structure and ground state.", "With spin–orbit coupling a gap in r²SCAN is usually too narrow, so it needn't be nearer the real one than the gap without."], "caution": "The crystal's structure or ground state is in some doubt; see the notes after the results.", "structure": {"cell": {"a": 5.528, "b": 6.167, "c": 9.735, "beta": 123.3}, "sites": [["Bi", "2a", 0, 0, 0], ["Bi", "4e", 0.224, 0.038, 0.7351], ["Ga", "2d", 0.5, 0, 0.5], ["O", "4e", 0.1436, 0.157, 0.4604], ["O", "4e", 0.2692, 0.7195, 0.4229], ["O", "4e", 0.4046, 0.0608, 0.2731]], "relaxed_in": "r²SCAN", "starting_structure": "a calculated one from the Alexandria database"}, "values": {"r²SCAN_gap_without_the_coupling_eV": 2.55, "r²SCAN_gap_with_the_coupling_eV": 2.15, "valence_top_at": "near k = (0.5, 0.42, 0)", "conduction_bottom_at": "zone-boundary point k = (0.5, 0, 0)", "valence_spin_splitting_meV": 0, "valence_spin_splitting_coefficient_α_eV_Å": 0, "conduction_spin_splitting_meV": 0, "conduction_spin_splitting_coefficient_α_eV_Å": 0}, "ground_state": {"method": "r²SCAN", "program": "dft", "energy_above_hull_meV_per_atom": 116, "magnetic_order": "none"}, "notes_on_the_results": {"notes": ["Without the coupling, neither edge is a threefold level that lies clear of the other bands, so no split-off energy is given.", "The remaining notes are on the crystal's structure and ground state.", "Another structure of this formula, one from Alexandria in space group Cmc2_1, lies 58 meV per atom below the crystal.", "Without spin–orbit coupling, a wide gap in r²SCAN of an oxide of Bi is typically within about 10% of the measured edge of absorption."]}, "run_times": {"this_property": ["r²SCAN+SOC single point with band energies (20 atoms, 36 k-points, with a search for the band edges over many further k-points): 13 s on 16 vCPUs (AMD EPYC)."]}}